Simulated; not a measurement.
{"formula": "Sr2RuCuN", "space_group": "P4/mmm", "property": "Mössbauer parameters", "of": {"nucleus": "99Ru"}, "method": {"name": "r²SCAN", "program": "dft", "known_error": "In our tests its isomer shifts missed 11 measured ones by 0.06 mm/s on average, of a range of 1.9."}, "notes": ["The parameters are for atoms at rest. Velocities are for the γ ray of 89.4 keV. The coupling is eQVzz, for the excited level's tabulated quadrupole moment Q of +231 mb (Stone, IAEA, INDC(NDS)-0833, 2021).", "The isomer shift is against Ru metal, from the density at the nucleus by a straight line that is fitted to the measured shifts of 11 sites. Four of those are complex ions, which we calculated in salts of our own choice. We haven't compared this nucleus's calculated couplings with measured ones."], "values": {"sites": {"Ru": {"isomer_shift_mm_per_s": 0.06, "quadrupole_coupling_mm_per_s": -1.7, "Vzz_1e21_V_per_m2": -22.0, "asymmetry": 0, "Vzz_axis": "along c (towards a neighbouring N)"}}}, "structure": {"cell": {"a": 5.358, "c": 3.773}, "sites": [["Sr", "2e", 0, 0.5, 0.5], ["Ru", "1a", 0, 0, 0], ["Cu", "1c", 0.5, 0.5, 0], ["N", "1b", 0, 0, 0.5]], "relaxed_in": "r²SCAN", "starting_structure": "a calculated one from the Alexandria database"}, "ground_state": {"method": "r²SCAN", "program": "dft", "energy_above_hull_meV_per_atom": 127, "magnetic_order": "none"}, "notes_on_the_results": {"notes": ["By Löwdin's projections, Ru's d orbitals hold 7.18 electrons, and dxy + dx²−y² − (dxz + dyz)/2 − dz² is +1.01, with z along the axis of Vzz. These counts move charge from anions to cations, so they compare only between sites with like neighbours, and to about 0.03 electron. A positive imbalance makes Vzz more positive, but uneven p orbitals, which aren't counted, often outweigh it."]}, "run_times": {"this_property": ["r²SCAN single point with electric field gradients, 2 runs (5 atoms): 30 s (1,764 k-points) and 52 s (3,630 k-points) on 4 vCPUs (Intel Xeon).", "r²SCAN single point (5 atoms, 784 k-points): 12 s on 4 vCPUs (AMD EPYC).", "Together these used 6.3 vCPU-minutes."]}}